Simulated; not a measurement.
{"formula": "Pd2CuSb", "space_group": "Fm-3m", "property": "Bader charges", "method": {"name": "r²SCAN, with Bader's analysis of the density", "program": "our DFT code", "known_error": "In our tests on over 100 crystals, our DFT code's and VASP's mean charges of an element differed by 0.01 e in the median, and by about 0.3 e at most, in perchlorates, where our DFT code's match a calculation with all the electrons."}, "notes": ["A Bader charge is not an oxidation state: in a salt it's usually smaller, and in an alloy it also counts how the atoms share the space.", "Our own script averages the atoms' charges, and gives any maximum of the density on a bond between two like atoms of a non-metal or metalloid to those atoms.", "Electrons between the atoms, as in an electride, count as an atom's unless the density has a maximum there.", "The values leave out spin–orbit coupling."], "structure": {"cell": {"a": 6.311}, "sites": [["Pd", "8c", 0.25, 0.25, 0.25], ["Cu", "4a", 0, 0, 0], ["Sb", "4b", 0.5, 0.5, 0.5]], "relaxed_in": "r²SCAN", "starting_structure": "a calculated one from the Alexandria database"}, "values": {"mean_charges_e": {"Pd": -0.36, "Cu": 0.25, "Sb": 0.48}, "mean_basin_volumes_Å3": {"Pd": 16.6, "Cu": 11.9, "Sb": 17.8}}, "ground_state": {"method": "r²SCAN", "program": "our DFT code", "energy_above_hull_meV_per_atom": 53, "magnetic_order": "none"}, "run_times": {"this_property": ["Our DFT code, r²SCAN single point with Bader charges (4 atoms, 15×15×15 k-mesh): 11 s on 4 vCPUs (AMD EPYC)."]}}